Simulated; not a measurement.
{"subject": "A step of wet etching: the Si–O bond of Si(OSiH₃)(OH)₂–OSiH₃, attacked in water by HF with H₃O⁺, with 3 further water molecules", "context": "The cluster is a free molecule that stands for one site of SiO₂, with no lattice to hold it. The etchant is met in acidified HF. Clusters and etchants are crossed systematically, so this needn't be a workable etch, and one step's rate isn't a film's etch rate.", "cluster_smiles": "O[Si:1](O)(O[SiH3])[O:2][SiH3]", "etchant_smiles": "[FH:3].[OH3+]", "numbered_atoms": "1 is the centre, 2 leaves it, and 3 or an atom like it attacks. Protons on N, O, S and halogens are free to move, so the names are of the starting forms.", "total_charge": 1, "method": {"search": "A learned potential (OrbMol-v2), with a correction for the solvent that we fitted to DFT, searched at random for the complexes, intermediates and saddles, with protons passing directly or by way of the other molecules. It kept only paths on which the named etchant breaks the named bond, though a water may bind the centre too, and which leave the cluster's other bonds whole. So an attack by another of the molecules, on another bond or on a capping group may be faster. Most of that search ran on a quicker network that we taught to copy the potential, which then refined the lowest. All structures are closed shells, so no path by way of radicals, or of the solid's own electrons and holes, was searched.", "structures_and_vibrations": "B3LYP-D4 in PySCF, in a C-PCM continuum of water with SMD's radii (but at least 2 Å for metals), then converged the lowest candidates, followed each saddle downhill to both its ends by relaxations in short steps, and gave the vibrations, by differences of its forces. Its basis is def2-SVP on H to F, and def2-TZVP on heavier atoms without the main groups' f functions, with diffuse functions on N, chalcogens and halogens. Every structure, vibration and energy here is from DFT or beyond. ", "energies": "Final energies are single points by PySCF, in the def2-TZVPD basis with density fitting, in SMD's continuum of water at 25 °C, with SMD18's radii for Br and I and at least 2 Å for each metal. Elements past Kr have def2's scalar-relativistic core potentials, and there is no other relativity, no spin–orbit coupling and no counterpoise correction. The second continuum is C-PCM, with 1.2 times the van der Waals radii (1.32 Å for H, and at least 2.4 Å for metals) and no surface tensions. The values in a vacuum are on the same structures. There most ions with two or more negative charges don't bind their last electrons, which only the basis holds in. CCSD(T) is a composite estimate of its basis limit in a vacuum, with ωB97M-V's solvation energy added: Hartree–Fock in quadruple zeta, MP2's correlation extrapolated from triple and quadruple zeta (both by PySCF), and Psi4's DLPNO-CCSD(T) less its local MP2 in triple zeta, with its normal cut-offs, but for a tight one on pairs and looser ones on triples. The bases are jun-cc-pV(n+d)Z for H, B to F and Al to Cl, cc-pwCVnZ for the d block, and aug-cc-pwCVnZ less its highest diffuse shell for the heavier p block, with core potentials from Cu on. The d block's outer cores and the heavier p block's d shells are correlated, and other cores are frozen. On 14 small reactions of ours, the local approximation was 0.014 eV (0.6% of their mean size) from canonical CCSD(T) on average, and at most 0.04 eV (3%), and bound every complex a little too weakly.", "charges_and_bond_orders": "Charges, Wiberg's bond orders (both in intrinsic atomic orbitals) and frontier levels are ωB97M-V's in SMD. Atoms are numbered by their lines in that point's own structure, and angles are in degrees.", "free_energies": "A free energy adds to each method's energy the zero-point and thermal terms of a rigid rotor and harmonic oscillator, with Grimme's free-rotor entropy for soft modes, at 1 mol/L. Each state is the lowest arrangement that was found for it, with no symmetry number or entropy of conformers, so values are for one bond. Changes of conformer and of hydrogen bonds, the moves of protons away from an intermediate's centre or within the reactants' and products' complexes, and a metal's uptake of water are all taken to be fast.", "barriers_and_rates": "The barrier is the largest rise in free energy along the path, from the separate reactants, their complex, or any intermediate that is reached before that rise's top. B3LYP-D4, with estimated thermal terms, judges which minima off the path are so reached. But where such a minimum seemed deep enough to raise the barrier, and its way in lay within about 30 kJ/mol of that top, ωB97M-V at 25 °C settles it for all methods. Every method's barrier is along the path that is lowest by ωB97M-V, which needn't be its own lowest. Rates are Eyring's, with no tunnelling or recrossing. The continuum is that of pure water at 25 °C at every temperature, which is a rough stand-in for a hot or concentrated bath, and its own entropy is counted in the energy. Bringing molecules together costs a gas's entropy here, so a barrier from the separate reactants probably grows too fast with temperature, by roughly 15 kJ/mol in 100 K, and these rates give no reliable activation energy."}, "known_errors": "These calculations missed their check against measurements, in every method. On 31 measured rates of molecules in water, ωB97M-V's barriers are 13 kJ/mol (17%) off on average, which is over a hundredfold in rate. It orders 49 of 53 clearly different pairs of molecules' rates rightly, but its differences are about as far off as the measured ones are large. Against 19 etch rates of Si, Ge and their compounds, each taken as one site's barrier, it's 27 kJ/mol (30%) off, and orders only 16 of 21 clear pairs rightly, so it doesn't predict selectivities. Its 22 activation energies are 30 kJ/mol (51%) too low on average. No molecule tested an oxidation, fluoride's attack on Si, or any bond of Si or Ge but Si–O, and nothing tested HfO₂, ZrO₂, a low-k film or any III–V compound but AlN. For Si–O bonds, ωB97M-V's barriers are 13 kJ/mol (19%) too high on average for four methylsiloxanes with H₃O⁺ and OH⁻, but 30 (30%) too low against six etch rates of silica. In our own tests, three new searches in place of the one, with an earlier and less thorough way of following them up, moved 102 barriers by 4 kJ/mol (6%) on average, 13 of them by over 10, and by at most 26. Converging and vibrating the structures again in a triple-zeta basis on every atom moved 21 smaller cases' barriers by 1.2 kJ/mol (1.4%) on average, and by at most 4. The forces leave out the grid's response. Adding it, on a finer grid, moved 34 structures' free energies by 0.3 kJ/mol on average (0.4% of a typical barrier), and by at most 3.", "separate_reactants": {"about": "The zero of every level is the cluster alone at 1 mol/L, and the etchant together with its waters at 1 mol/L, each in the continuum. That leaves out the coming together of HF and H₃O⁺ from a dilute bath, whose free energy is +21 kJ/mol by ωB97M-V at 1 mol/L, from three waters round each.", "cluster": {"centre": "Si2", "centre's_charge": 1.96, "centre's_neighbours": [{"atoms": "Si2–O6", "group": "O(Si), which leaves", "length_ang": 1.619, "bond_order": 0.73, "charge": -1.02, "hydrogen_bonds_accepted": 0}, {"atoms": "Si2–O1", "group": "OH", "length_ang": 1.633, "bond_order": 0.76, "charge": -0.91, "hydrogen_bonds_accepted": 0, "angle_from_the_leaving_atom": 105}, {"atoms": "Si2–O3", "group": "OH", "length_ang": 1.636, "bond_order": 0.75, "charge": -0.91, "hydrogen_bonds_accepted": 0, "angle_from_the_leaving_atom": 112}, {"atoms": "Si2–O4", "group": "O(Si)", "length_ang": 1.619, "bond_order": 0.72, "charge": -1.02, "hydrogen_bonds_accepted": 0, "angle_from_the_leaving_atom": 111}], "highest_filled_eV": -11.099, "lowest_empty_eV": 0.637, "imaginary_modes_counted_as_real_per_cm": ["16i"]}, "etchant_with_its_waters": {"molecules": "HF + H₃O⁺ + 3 H₂O", "highest_filled_eV": -12.274, "imaginary_modes_counted_as_real_per_cm": ["30i"]}}, "mechanism": "associative: the centre takes a new group, and the bond breaks afterwards", "lowest_path_found": [{"point": "the reactants' complex", "molecules": "Si₃H₈O₄ + F⁻ + 2 H₃O⁺ + 2 H₂O", "free_energy_at_25_C_kJ_per_mol": {"ωB97M-V": 33.3, "PBE0-D3(BJ)": 27.1, "r²SCAN-D4": 28.7, "LC-ωPBE-D3(BJ)": 33.6}, "energy_without_thermal_terms_by_ωB97M-V_kJ_per_mol": -38.0, "centre": "Si2", "centre's_charge": 1.96, "centre's_neighbours": [{"atoms": "Si2–O6", "group": "O(Si), which leaves", "length_ang": 1.609, "bond_order": 0.75, "charge": -1.01, "hydrogen_bonds_accepted": 0}, {"atoms": "Si2–O1", "group": "OH", "length_ang": 1.65, "bond_order": 0.7, "charge": -0.86, "hydrogen_bonds_accepted": 1, "angle_from_the_leaving_atom": 110}, {"atoms": "Si2–O3", "group": "OH", "length_ang": 1.612, "bond_order": 0.81, "charge": -0.92, "hydrogen_bonds_accepted": 0, "angle_from_the_leaving_atom": 111}, {"atoms": "Si2–O4", "group": "O(Si)", "length_ang": 1.645, "bond_order": 0.69, "charge": -1.01, "hydrogen_bonds_accepted": 1, "angle_from_the_leaving_atom": 108}], "imaginary_modes_counted_as_real_per_cm": ["29i"]}, {"point": "saddle 1", "what": "Between the two ends of its descents, Si2–F8 forms, H21 moves from F8 to O10, H24 moves from O9 to O1 and H26 moves from O10 to O12.", "unstable_mode_per_cm": "189i", "that_mode_mostly_changes": ["Si2–F8", "F8–H21"], "free_energy_at_25_C_kJ_per_mol": {"ωB97M-V": 67.7, "PBE0-D3(BJ)": 72.6, "r²SCAN-D4": 63.9, "LC-ωPBE-D3(BJ)": 72.7, "CCSD(T)": 78.1}, "energy_without_thermal_terms_by_ωB97M-V_kJ_per_mol": -13.4, "centre": "Si2", "centre's_charge": 1.91, "centre's_neighbours": [{"atoms": "Si2–O6", "group": "O(Si), which leaves", "length_ang": 1.624, "bond_order": 0.74, "charge": -1.01, "hydrogen_bonds_accepted": 0}, {"atoms": "Si2–O1", "group": "OH", "length_ang": 1.709, "bond_order": 0.6, "charge": -0.84, "hydrogen_bonds_accepted": 1, "angle_from_the_leaving_atom": 101}, {"atoms": "Si2–O3", "group": "OH", "length_ang": 1.657, "bond_order": 0.72, "charge": -0.87, "hydrogen_bonds_accepted": 1, "angle_from_the_leaving_atom": 118}, {"atoms": "Si2–O4", "group": "O(Si)", "length_ang": 1.627, "bond_order": 0.72, "charge": -1.01, "hydrogen_bonds_accepted": 0, "angle_from_the_leaving_atom": 119}, {"atoms": "Si2–F8", "group": "F", "length_ang": 2.197, "bond_order": 0.21, "charge": -0.61, "hydrogen_bonds_accepted": 1, "angle_from_the_leaving_atom": 83}], "other_changing_bonds": [{"atoms": "O1–H24", "length_ang": 1.455, "bond_order": 0.23}, {"atoms": "F8–H21", "length_ang": 1.307, "bond_order": 0.27}, {"atoms": "O9–H24", "length_ang": 1.058, "bond_order": 0.6}, {"atoms": "O10–H21", "length_ang": 1.084, "bond_order": 0.56}, {"atoms": "O10–H26", "length_ang": 1.04, "bond_order": 0.62}, {"atoms": "O12–H26", "length_ang": 1.5, "bond_order": 0.21}]}, {"point": "intermediate 1", "what": "an adduct", "molecules": "Si₃H₉O₄F + H₃O⁺ + 3 H₂O", "free_energy_at_25_C_kJ_per_mol": {"ωB97M-V": 19.2, "PBE0-D3(BJ)": 26.8, "r²SCAN-D4": 22.1, "LC-ωPBE-D3(BJ)": 26.5, "CCSD(T)": 20.7}, "energy_without_thermal_terms_by_ωB97M-V_kJ_per_mol": -61.7, "centre": "Si2", "centre's_charge": 1.93, "centre's_neighbours": [{"atoms": "Si2–O6", "group": "O(Si), which leaves", "length_ang": 1.646, "bond_order": 0.7, "charge": -1.02, "hydrogen_bonds_accepted": 0}, {"atoms": "Si2–O1", "group": "OH", "length_ang": 1.681, "bond_order": 0.67, "charge": -0.85, "hydrogen_bonds_accepted": 1, "angle_from_the_leaving_atom": 119}, {"atoms": "Si2–O3", "group": "OH₂", "length_ang": 1.882, "bond_order": 0.4, "charge": -0.7, "hydrogen_bonds_accepted": 0, "angle_from_the_leaving_atom": 86}, {"atoms": "Si2–O4", "group": "O(Si)", "length_ang": 1.646, "bond_order": 0.7, "charge": -1.02, "hydrogen_bonds_accepted": 0, "angle_from_the_leaving_atom": 122}, {"atoms": "Si2–F8", "group": "F", "length_ang": 1.706, "bond_order": 0.51, "charge": -0.62, "hydrogen_bonds_accepted": 0, "angle_from_the_leaving_atom": 94}], "imaginary_modes_counted_as_real_per_cm": ["25i"]}, {"point": "saddle 2", "what": "Between the two ends of its descents, H29 moves from O1 to O12.", "unstable_mode_per_cm": "486i", "that_mode_mostly_changes": ["O12–H29", "O1–H29"], "free_energy_at_25_C_kJ_per_mol": {"ωB97M-V": 53.8, "PBE0-D3(BJ)": 55.5, "r²SCAN-D4": 48.4, "LC-ωPBE-D3(BJ)": 55.7, "CCSD(T)": 59.4}, "energy_without_thermal_terms_by_ωB97M-V_kJ_per_mol": -21.2, "centre": "Si2", "centre's_charge": 1.93, "centre's_neighbours": [{"atoms": "Si2–O6", "group": "O(Si), which leaves", "length_ang": 1.656, "bond_order": 0.68, "charge": -1.01, "hydrogen_bonds_accepted": 0}, {"atoms": "Si2–O1", "group": "OH₂", "length_ang": 1.731, "bond_order": 0.57, "charge": -0.75, "hydrogen_bonds_accepted": 0, "angle_from_the_leaving_atom": 120}, {"atoms": "Si2–O3", "group": "OH", "length_ang": 1.674, "bond_order": 0.7, "charge": -0.87, "hydrogen_bonds_accepted": 1, "angle_from_the_leaving_atom": 122}, {"atoms": "Si2–O4", "group": "O(Si)", "length_ang": 1.754, "bond_order": 0.53, "charge": -0.98, "hydrogen_bonds_accepted": 1, "angle_from_the_leaving_atom": 91}, {"atoms": "Si2–F8", "group": "F", "length_ang": 1.718, "bond_order": 0.5, "charge": -0.64, "hydrogen_bonds_accepted": 0, "angle_from_the_leaving_atom": 92}], "other_changing_bonds": [{"atoms": "O1–H29", "length_ang": 1.19, "bond_order": 0.42}, {"atoms": "O12–H29", "length_ang": 1.222, "bond_order": 0.4}]}, {"point": "intermediate 2", "what": "an adduct", "molecules": "Si₃H₈O₄F⁻ + 2 H₃O⁺ + 2 H₂O", "free_energy_at_25_C_kJ_per_mol": {"ωB97M-V": 45.9, "PBE0-D3(BJ)": 48.4, "r²SCAN-D4": 42.1, "LC-ωPBE-D3(BJ)": 49.2, "CCSD(T)": 50.6}, "energy_without_thermal_terms_by_ωB97M-V_kJ_per_mol": -37.8, "centre": "Si2", "centre's_charge": 1.92, "centre's_neighbours": [{"atoms": "Si2–O6", "group": "O(Si), which leaves", "length_ang": 1.662, "bond_order": 0.67, "charge": -1.01, "hydrogen_bonds_accepted": 0}, {"atoms": "Si2–O1", "group": "OH", "length_ang": 1.704, "bond_order": 0.62, "charge": -0.81, "hydrogen_bonds_accepted": 1, "angle_from_the_leaving_atom": 120}, {"atoms": "Si2–O3", "group": "OH", "length_ang": 1.679, "bond_order": 0.69, "charge": -0.87, "hydrogen_bonds_accepted": 1, "angle_from_the_leaving_atom": 120}, {"atoms": "Si2–O4", "group": "O(Si)", "length_ang": 1.76, "bond_order": 0.52, "charge": -0.99, "hydrogen_bonds_accepted": 1, "angle_from_the_leaving_atom": 91}, {"atoms": "Si2–F8", "group": "F", "length_ang": 1.731, "bond_order": 0.49, "charge": -0.64, "hydrogen_bonds_accepted": 0, "angle_from_the_leaving_atom": 91}]}, {"point": "saddle 3", "what": "Between the two ends of its descents, H24 moves from O9 to O6.", "unstable_mode_per_cm": "433i", "that_mode_mostly_changes": ["O6–H24", "O9–H24"], "free_energy_at_25_C_kJ_per_mol": {"ωB97M-V": 48.4, "PBE0-D3(BJ)": 47.9, "r²SCAN-D4": 41.1, "LC-ωPBE-D3(BJ)": 49.8, "CCSD(T)": 54.1}, "energy_without_thermal_terms_by_ωB97M-V_kJ_per_mol": -29.6, "centre": "Si2", "centre's_charge": 1.92, "centre's_neighbours": [{"atoms": "Si2–O6", "group": "O(Si), which leaves", "length_ang": 1.824, "bond_order": 0.46, "charge": -0.93, "hydrogen_bonds_accepted": 1}, {"atoms": "Si2–O1", "group": "OH", "length_ang": 1.689, "bond_order": 0.65, "charge": -0.84, "hydrogen_bonds_accepted": 1, "angle_from_the_leaving_atom": 90}, {"atoms": "Si2–O3", "group": "OH", "length_ang": 1.678, "bond_order": 0.69, "charge": -0.87, "hydrogen_bonds_accepted": 1, "angle_from_the_leaving_atom": 89}, {"atoms": "Si2–O4", "group": "O(Si)", "length_ang": 1.654, "bond_order": 0.68, "charge": -1.01, "hydrogen_bonds_accepted": 0, "angle_from_the_leaving_atom": 88}, {"atoms": "Si2–F8", "group": "F", "length_ang": 1.703, "bond_order": 0.51, "charge": -0.63, "hydrogen_bonds_accepted": 0, "angle_from_the_leaving_atom": 178}], "other_changing_bonds": [{"atoms": "O6–H24", "length_ang": 1.254, "bond_order": 0.37}, {"atoms": "O9–H24", "length_ang": 1.168, "bond_order": 0.46}]}, {"point": "intermediate 3", "what": "an adduct", "molecules": "Si₃H₉O₄F + H₃O⁺ + 3 H₂O", "free_energy_at_25_C_kJ_per_mol": {"ωB97M-V": 34.9, "PBE0-D3(BJ)": 42.3, "r²SCAN-D4": 41.0, "LC-ωPBE-D3(BJ)": 38.5, "CCSD(T)": 38.5}, "energy_without_thermal_terms_by_ωB97M-V_kJ_per_mol": -43.8, "centre": "Si2", "centre's_charge": 1.93, "centre's_neighbours": [{"atoms": "Si2–O6", "group": "OH(Si), which leaves", "length_ang": 1.905, "bond_order": 0.37, "charge": -0.83, "hydrogen_bonds_accepted": 0}, {"atoms": "Si2–O1", "group": "OH", "length_ang": 1.653, "bond_order": 0.74, "charge": -0.91, "hydrogen_bonds_accepted": 0, "angle_from_the_leaving_atom": 87}, {"atoms": "Si2–O3", "group": "OH", "length_ang": 1.677, "bond_order": 0.67, "charge": -0.85, "hydrogen_bonds_accepted": 1, "angle_from_the_leaving_atom": 86}, {"atoms": "Si2–O4", "group": "O(Si)", "length_ang": 1.648, "bond_order": 0.67, "charge": -1.01, "hydrogen_bonds_accepted": 0, "angle_from_the_leaving_atom": 84}, {"atoms": "Si2–F8", "group": "F", "length_ang": 1.689, "bond_order": 0.53, "charge": -0.63, "hydrogen_bonds_accepted": 0, "angle_from_the_leaving_atom": 178}], "imaginary_modes_counted_as_real_per_cm": ["58i"]}, {"point": "saddle 4", "what": "Between the two ends of its descents, Si2–O6 breaks.", "unstable_mode_per_cm": "118i", "that_mode_mostly_changes": ["Si2–O6"], "free_energy_at_25_C_kJ_per_mol": {"ωB97M-V": 40.6, "PBE0-D3(BJ)": 46.5, "r²SCAN-D4": 44.2, "LC-ωPBE-D3(BJ)": 48.0, "CCSD(T)": 41.5}, "energy_without_thermal_terms_by_ωB97M-V_kJ_per_mol": -38.4, "centre": "Si2", "centre's_charge": 1.95, "centre's_neighbours": [{"atoms": "Si2–O6", "group": "OH(Si), which leaves", "length_ang": 2.212, "bond_order": 0.23, "charge": -0.86, "hydrogen_bonds_accepted": 0}, {"atoms": "Si2–O1", "group": "OH", "length_ang": 1.655, "bond_order": 0.71, "charge": -0.86, "hydrogen_bonds_accepted": 1, "angle_from_the_leaving_atom": 83}, {"atoms": "Si2–O3", "group": "OH", "length_ang": 1.646, "bond_order": 0.73, "charge": -0.87, "hydrogen_bonds_accepted": 1, "angle_from_the_leaving_atom": 84}, {"atoms": "Si2–O4", "group": "O(Si)", "length_ang": 1.623, "bond_order": 0.72, "charge": -1.01, "hydrogen_bonds_accepted": 0, "angle_from_the_leaving_atom": 81}, {"atoms": "Si2–F8", "group": "F", "length_ang": 1.641, "bond_order": 0.57, "charge": -0.61, "hydrogen_bonds_accepted": 0, "angle_from_the_leaving_atom": 178}]}, {"point": "the products' complex", "molecules": "Si₂H₅O₃F + SiH₄O + H₃O⁺ + 3 H₂O", "free_energy_at_25_C_kJ_per_mol": {"ωB97M-V": 19.6, "PBE0-D3(BJ)": 18.0, "r²SCAN-D4": 18.6, "LC-ωPBE-D3(BJ)": 25.9, "CCSD(T)": 18.6}, "energy_without_thermal_terms_by_ωB97M-V_kJ_per_mol": -59.2, "centre": "Si2", "centre's_charge": 2.01, "centre's_neighbours": [{"atoms": "Si2–O6", "group": "OH(Si), which leaves", "length_ang": 3.585, "bond_order": 0, "charge": -0.88, "hydrogen_bonds_accepted": 1}, {"atoms": "Si2–O1", "group": "OH", "length_ang": 1.625, "bond_order": 0.77, "charge": -0.91, "hydrogen_bonds_accepted": 1}, {"atoms": "Si2–O3", "group": "OH", "length_ang": 1.63, "bond_order": 0.75, "charge": -0.89, "hydrogen_bonds_accepted": 1}, {"atoms": "Si2–O4", "group": "O(Si)", "length_ang": 1.608, "bond_order": 0.76, "charge": -1.01, "hydrogen_bonds_accepted": 0}, {"atoms": "Si2–F8", "group": "F", "length_ang": 1.601, "bond_order": 0.64, "charge": -0.58, "hydrogen_bonds_accepted": 0}]}], "barrier": {"at_25_C_kJ_per_mol": {"ωB97M-V": 67.7, "PBE0-D3(BJ)": 72.6, "r²SCAN-D4": 63.9, "LC-ωPBE-D3(BJ)": 72.7, "CCSD(T)": 78.1, "ωB97M-V in C-PCM": 78.0}, "range_over_the_methods_kJ_per_mol": 14.2, "that_range_as_percent_of_ωB97M-V's_barrier": 21, "by_ωB97M-V_it_runs": "from the separate reactants to saddle 1", "its_parts_by_ωB97M-V_kJ_per_mol": {"energy_in_a_vacuum": -41.8, "the_continuum": 28.4, "zero_point_energy": 17.5, "thermal_enthalpy": -4.7, "minus_T_times_entropy": 68.2}, "the_same_rise_by_the_structures'_B3LYP-D4_kJ_per_mol": 75.0}, "rates": [{"celsius": 25, "barrier_by_ωB97M-V_kJ_per_mol": 67.7, "log10_of_the_rate_per_second_with_1_mol_per_L_of_etchant_with_its_parts_together": {"ωB97M-V": 0.9, "PBE0-D3(BJ)": 0.1, "r²SCAN-D4": 1.6, "LC-ωPBE-D3(BJ)": 0.1, "CCSD(T)": -0.9, "ωB97M-V in C-PCM": -0.9}}, {"celsius": 80, "barrier_by_ωB97M-V_kJ_per_mol": 80.0, "log10_of_the_rate_per_second_with_1_mol_per_L_of_etchant_with_its_parts_together": {"ωB97M-V": 1.0, "PBE0-D3(BJ)": 0.3, "r²SCAN-D4": 1.6, "LC-ωPBE-D3(BJ)": 0.3, "CCSD(T)": -0.5, "ωB97M-V in C-PCM": -0.5}}], "another_path": {"mechanism": "associative: the centre takes a new group, and the bond breaks afterwards", "points": ["the reactants' complex", {"point": "saddle 5", "what": "Between the two ends of its descents, Si2–F8 forms and H21 moves from F8 to O10.", "unstable_mode_per_cm": "175i", "that_mode_mostly_changes": ["Si2–F8", "F8–H21"], "free_energy_at_25_C_kJ_per_mol": {"ωB97M-V": 67.9, "PBE0-D3(BJ)": 72.4, "r²SCAN-D4": 66.1, "LC-ωPBE-D3(BJ)": 72.6, "CCSD(T)": 76.3}, "energy_without_thermal_terms_by_ωB97M-V_kJ_per_mol": -15.0, "centre": "Si2", "centre's_charge": 1.9, "centre's_neighbours": [{"atoms": "Si2–O6", "group": "O(Si), which leaves", "length_ang": 1.69, "bond_order": 0.61, "charge": -1.02, "hydrogen_bonds_accepted": 1}, {"atoms": "Si2–O1", "group": "OH", "length_ang": 1.644, "bond_order": 0.76, "charge": -0.89, "hydrogen_bonds_accepted": 0, "angle_from_the_leaving_atom": 97}, {"atoms": "Si2–O3", "group": "OH", "length_ang": 1.675, "bond_order": 0.68, "charge": -0.85, "hydrogen_bonds_accepted": 1, "angle_from_the_leaving_atom": 96}, {"atoms": "Si2–O4", "group": "O(Si)", "length_ang": 1.634, "bond_order": 0.7, "charge": -1.01, "hydrogen_bonds_accepted": 0, "angle_from_the_leaving_atom": 99}, {"atoms": "Si2–F8", "group": "F", "length_ang": 2.092, "bond_order": 0.26, "charge": -0.6, "hydrogen_bonds_accepted": 1, "angle_from_the_leaving_atom": 177}], "other_changing_bonds": [{"atoms": "F8–H21", "length_ang": 1.285, "bond_order": 0.28}, {"atoms": "O10–H21", "length_ang": 1.097, "bond_order": 0.54}]}, "intermediate 2", "saddle 3", "intermediate 3", "saddle 4", "the products' complex"], "barrier_at_25_C_kJ_per_mol": {"ωB97M-V": 67.9, "PBE0-D3(BJ)": 72.4, "r²SCAN-D4": 66.1, "LC-ωPBE-D3(BJ)": 72.6, "CCSD(T)": 76.3, "ωB97M-V in C-PCM": 78.4}}, "net_reaction": {"about": "That bond's reaction with the neutral reagent, between separate molecules in the continuum with no explicit water, each at 1 mol/L but for water, which is pure. Against eight measured equilibria, ωB97M-V's net reactions are 28 kJ/mol (109%) too favourable for the four in which HF replaces a borate's OH, and 6 (47%) off on average for the rest. Against the NBS tables (Wagman et al., J. Phys. Chem. Ref. Data 11, Suppl. 2, 1982), ωB97M-V in SMD hydrates a lone HF 14 kJ/mol (43%) too weakly, and a water 4 kJ/mol (16%) too strongly, which by itself makes the side with HF too high.", "smiles": "F + O[Si](O)(O[SiH3])O[SiH3] >> O[SiH3] + O[Si](O)(F)O[SiH3]", "free_energy_at_25_C_kJ_per_mol": {"ωB97M-V": -26.8, "PBE0-D3(BJ)": -24.6, "r²SCAN-D4": -29.7, "LC-ωPBE-D3(BJ)": -23.0, "CCSD(T)": -25.6}, "energy_without_thermal_terms_by_ωB97M-V_kJ_per_mol": -21.8}, "other_saddles_or_held_points": {"about": "These are the structures' own B3LYP-D4 energies, with no thermal terms, above the reactants' complex. None is on the paths above.", "list": [{"between": ["intermediate 2", "an adduct"], "is_a_saddle": true, "energy_kJ_per_mol": 25.7, "changing_bonds_ang": ["O–H 1.21", "O–H 1.21"]}, {"between": ["intermediate 1", "an adduct"], "is_a_saddle": true, "energy_kJ_per_mol": 37.3, "changing_bonds_ang": ["O–H 1.21", "O–H 1.21"]}, {"between": ["the reactants' complex", "intermediate 3"], "is_a_saddle": true, "energy_kJ_per_mol": 62.6, "changing_bonds_ang": ["Si–F 2.19", "O–H 1.51", "F–H 1.27", "O–H 1.04", "O–H 1.10", "O–H 1.03", "O–H 1.52"]}]}, "starts_in_the_search": 9405, "series": ["Si–OSiH₃, with OH or OSiH₃ on the centre, in which what changes is the number of OSiH₃ groups on the centre", "Si(OSiH₃)–OSiH₃, with OH or F on the centre, in which what changes is the number of F groups on the centre", "Si(OSiH₃)(OH)₂–OSiH₃ with each etchant"], "structures_ang": {"the separate cluster": ["O -2.441 0.734 0.450", "Si -0.810 0.674 0.385", "O -0.113 2.071 0.872", "O -0.294 0.429 -1.129", "Si 0.935 0.482 -2.228", "O -0.396 -0.566 1.340", "Si 0.429 -1.984 1.510", "H -2.897 1.464 0.005", "H -0.295 2.407 1.763", "H 0.892 1.777 -2.947", "H 2.237 0.339 -1.533", "H 0.745 -0.633 -3.183", "H 1.373 -1.848 2.644", "H 1.174 -2.278 0.263", "H -0.540 -3.069 1.789"], "the reactants' complex": ["O 0.108 1.340 1.128", "Si 1.198 0.410 0.310", "O 0.868 0.534 -1.263", "O 1.047 -1.143 0.831", "Si 2.023 -2.251 1.620", "O 2.698 0.904 0.618", "Si 4.163 1.543 0.200", "F -3.064 -1.014 1.333", "O -2.518 1.288 0.767", "O -1.376 -0.654 -2.194", "O -3.067 1.462 -1.791", "O -1.449 -2.099 -0.025", "H 0.232 1.477 2.082", "H 0.072 0.096 -1.662", "H 2.375 -1.727 2.958", "H 1.229 -3.492 1.734", "H 3.249 -2.481 0.823", "H 3.957 2.745 -0.641", "H 4.941 0.529 -0.549", "H 4.867 1.906 1.450", "H -1.488 -1.627 -0.920", "H -2.788 0.306 1.033", "H -2.734 1.408 -0.213", "H -1.521 1.354 0.872", "H -2.054 0.065 -2.179", "H -1.400 -1.047 -3.081", "H -4.014 1.378 -1.990", "H -2.784 2.287 -2.221", "H -2.209 -1.622 0.625", "H -0.562 -1.873 0.346"], "saddle 1": ["O -0.392 2.074 1.315", "Si -0.213 1.193 -0.138", "O -1.615 0.319 -0.004", "O 1.191 0.486 0.280", "Si 2.565 -0.140 -0.381", "O -0.182 2.401 -1.222", "Si -0.092 2.655 -2.854", "F 0.009 -0.056 -1.932", "O -0.415 0.732 3.433", "O -0.347 -2.404 -1.669", "O -1.561 -1.224 2.256", "O -0.058 -3.037 0.773", "H -1.126 2.706 1.345", "H -1.846 -0.226 -0.770", "H 2.993 0.657 -1.553", "H 3.609 -0.071 0.669", "H 2.372 -1.554 -0.774", "H -0.161 4.125 -3.037", "H 1.190 2.163 -3.405", "H -1.235 2.031 -3.558", "H -0.160 -1.346 -1.811", "H 0.490 0.513 3.723", "H -0.868 -0.134 3.101", "H -0.355 1.349 2.576", "H 0.303 -2.908 -2.188", "H -0.211 -2.651 -0.668", "H -1.792 -0.706 1.444", "H -2.397 -1.553 2.625", "H 0.868 -2.957 1.053", "H -0.566 -2.437 1.369"], "intermediate 1": ["O 0.846 -1.137 0.346", "Si 1.128 0.355 -0.375", "O -0.724 0.673 -0.262", "O 0.956 0.493 -2.006", "Si 1.940 0.344 -3.323", "O 1.310 1.678 0.586", "Si 2.570 2.479 1.287", "F 2.804 0.053 -0.464", "O -1.332 -2.502 0.279", "O -2.322 -1.013 -1.661", "O -1.694 0.832 2.212", "O -2.639 -1.748 2.306", "H -0.441 -2.003 0.337", "H -1.113 0.748 0.657", "H 1.095 0.571 -4.519", "H 2.531 -1.014 -3.389", "H 3.024 1.355 -3.288", "H 3.498 3.006 0.258", "H 3.312 1.589 2.213", "H 1.991 3.608 2.052", "H -3.276 -0.829 -1.686", "H 1.642 -1.675 0.480", "H -1.328 0.111 -0.816", "H -1.802 -2.077 -0.499", "H -2.067 -1.214 -2.577", "H -1.873 -2.242 1.132", "H -0.971 1.015 2.835", "H -2.335 1.549 2.350", "H -2.386 -2.195 3.130", "H -2.344 -0.810 2.406"], "saddle 2": ["O -0.999 0.160 1.200", "Si 0.725 0.004 1.210", "O 1.381 -1.531 1.336", "O 0.663 -0.118 -0.538", "Si 1.317 0.960 -1.622", "O 1.682 1.351 1.102", "Si 2.369 2.454 2.116", "F 0.631 0.147 2.919", "O 0.179 -3.710 0.162", "O -0.661 -2.036 -1.512", "O -2.319 1.582 -2.378", "O -2.555 -0.280 -0.590", "H -1.440 0.228 2.063", "H 0.647 -3.009 0.682", "H 2.796 0.976 -1.561", "H 0.784 2.329 -1.444", "H 0.903 0.459 -2.956", "H 3.298 1.794 3.065", "H 1.332 3.195 2.874", "H 3.128 3.402 1.267", "H -0.423 -2.823 -0.866", "H -0.486 -4.084 0.762", "H 1.566 -1.792 2.251", "H -3.468 -0.340 -0.261", "H -1.576 -1.732 -1.304", "H -0.071 -1.250 -1.163", "H -1.962 1.222 -3.207", "H -3.145 2.025 -2.631", "H -1.773 -0.036 0.317", "H -2.522 0.454 -1.293"], "intermediate 2": ["O -0.718 -0.032 1.415", "Si 0.264 1.174 0.717", "O -0.366 2.187 -0.465", "O 0.754 0.003 -0.503", "Si 2.268 -0.646 -0.687", "O 1.840 1.340 1.216", "Si 2.655 2.141 2.402", "F -0.282 2.258 1.952", "O -2.341 -2.757 -0.972", "O -0.957 -0.832 -2.179", "O -2.101 1.412 -2.413", "O -0.669 -2.452 1.001", "H -1.215 0.232 2.204", "H -0.742 3.000 -0.096", "H 2.132 -1.654 -1.769", "H 2.735 -1.335 0.539", "H 3.266 0.363 -1.111", "H 2.190 1.722 3.747", "H 2.497 3.609 2.262", "H 4.087 1.790 2.253", "H -1.540 -1.535 -1.769", "H -3.271 -2.574 -0.757", "H -2.337 -3.616 -1.428", "H -0.685 -1.387 1.197", "H -1.515 0.018 -2.370", "H -0.261 -0.529 -1.470", "H -1.480 1.810 -1.750", "H -1.919 1.864 -3.252", "H -0.939 -2.926 1.808", "H -1.351 -2.649 0.278"], "saddle 3": ["O 1.419 0.306 0.201", "Si -0.141 0.445 0.833", "O -1.265 -0.751 0.483", "O -0.584 1.782 1.700", "Si -0.579 2.281 3.272", "O -0.661 1.329 -0.675", "Si -1.377 2.844 -0.693", "F 0.391 -0.387 2.221", "O -0.402 0.198 -2.801", "O 1.506 -3.437 -1.131", "O 2.763 -1.839 0.298", "O -0.798 -2.168 -1.794", "H 1.574 0.747 -0.648", "H -1.315 -1.433 1.171", "H -1.410 1.385 4.112", "H 0.803 2.320 3.807", "H -1.153 3.646 3.289", "H -1.661 3.096 -2.128", "H -0.460 3.890 -0.197", "H -2.650 2.855 0.058", "H 2.233 -0.949 0.301", "H 0.506 0.306 -3.132", "H -1.545 -2.700 -2.113", "H -0.512 0.759 -1.782", "H 2.215 -2.548 -0.288", "H 0.635 -3.033 -1.388", "H 1.290 -4.258 -0.661", "H 2.804 -2.165 1.215", "H -1.094 -1.743 -0.948", "H -0.529 -0.780 -2.580"], "intermediate 3": ["O -3.052 -0.339 0.315", "Si -1.743 0.059 -0.613", "O -1.041 1.572 -0.438", "O -0.906 -1.115 -1.412", "Si -0.716 -1.697 -2.944", "O -0.669 -0.449 0.876", "Si 0.303 -1.840 0.952", "F -2.652 0.532 -1.956", "O 1.502 1.890 -0.096", "O 1.978 1.407 2.364", "O -0.711 1.013 3.011", "O 2.503 0.266 -1.825", "H -3.907 -0.184 -0.114", "H -1.379 2.245 -1.050", "H -0.328 -0.607 -3.870", "H 0.359 -2.713 -2.888", "H -1.972 -2.326 -3.416", "H 0.762 -1.862 2.359", "H 1.459 -1.721 0.047", "H -0.510 -3.034 0.657", "H 2.613 -0.637 -1.483", "H -0.745 0.115 1.718", "H 0.497 1.785 -0.206", "H 1.943 1.229 -0.739", "H 2.477 0.592 2.536", "H 1.083 1.252 2.741", "H -1.247 1.820 2.926", "H -1.021 0.576 3.821", "H 1.739 1.650 0.880", "H 3.381 0.521 -2.153"], "saddle 4": ["O 1.215 0.251 0.989", "Si -0.410 0.067 1.248", "O -1.197 -1.117 0.418", "O -1.252 1.345 1.789", "Si -1.921 1.996 3.155", "O -0.583 1.199 -0.644", "Si -1.438 2.636 -0.787", "F -0.248 -0.798 2.633", "O 0.483 0.061 -2.793", "O 0.329 -3.465 0.251", "O 2.429 -2.007 0.189", "O 2.764 -1.407 -2.242", "H 1.466 0.885 0.300", "H -1.522 -0.895 -0.467", "H -0.858 2.279 4.148", "H -2.590 3.251 2.751", "H -2.908 1.053 3.731", "H -2.853 2.425 -0.417", "H -1.344 3.033 -2.212", "H -0.824 3.675 0.067", "H 2.077 -1.154 0.577", "H -0.186 -0.512 -3.204", "H 1.953 -0.906 -2.503", "H -0.183 0.794 -1.470", "H 1.638 -2.670 0.234", "H -0.346 -2.755 0.337", "H 0.232 -4.014 1.045", "H 2.593 -1.802 -0.821", "H 2.798 -2.178 -2.830", "H 0.684 0.730 -3.470"], "the products' complex": ["O -0.799 -0.914 1.554", "Si 0.816 -0.990 1.393", "O 1.291 -1.458 -0.095", "O 1.547 0.384 1.798", "Si 1.570 1.764 2.715", "O 1.406 0.586 -1.772", "Si 1.847 2.136 -1.353", "F 1.266 -2.166 2.382", "O -2.352 -2.877 0.247", "O -1.938 1.037 0.100", "O -0.700 -2.444 -1.628", "O -1.181 -0.012 -2.297", "H -1.270 -0.179 1.071", "H 1.475 -0.717 -0.742", "H 0.248 2.425 2.634", "H 1.875 1.404 4.119", "H 2.624 2.644 2.168", "H 3.197 2.029 -0.762", "H 0.893 2.697 -0.364", "H 1.871 3.009 -2.551", "H -1.418 -2.704 -0.920", "H -1.912 -2.300 0.910", "H -1.710 0.245 -3.069", "H 0.485 0.438 -2.111", "H -0.967 -1.521 -1.986", "H -1.487 1.886 0.250", "H -2.876 1.209 0.286", "H 0.125 -2.258 -1.095", "H -1.588 0.419 -1.503", "H -2.336 -3.772 0.622"], "saddle 5": ["O -0.422 0.512 2.965", "Si -0.007 0.282 1.391", "O 1.597 0.376 0.918", "O -0.959 -0.629 0.424", "Si -2.263 -0.648 -0.572", "O -0.433 1.818 0.831", "Si -1.108 3.154 1.525", "F 0.627 -1.585 2.089", "O 1.882 0.336 -1.675", "O 0.701 -3.231 0.368", "O -0.048 1.955 -1.944", "O 1.061 -2.144 -2.018", "H -0.278 -0.246 3.551", "H 2.142 -0.355 1.251", "H -3.233 -1.647 -0.065", "H -2.912 0.684 -0.629", "H -1.819 -1.043 -1.930", "H -0.235 3.702 2.591", "H -2.440 2.842 2.096", "H -1.260 4.162 0.449", "H 0.672 -2.473 1.160", "H 1.570 -0.600 -1.894", "H 1.888 0.378 -0.660", "H -0.229 2.046 -0.979", "H 1.444 -3.839 0.534", "H 0.852 -2.805 -0.535", "H 0.185 2.844 -2.253", "H 1.127 1.000 -1.934", "H 0.219 -2.170 -2.506", "H 1.680 -2.676 -2.547"]}, "run_times": ["search by a learned potential (OrbMol-v2) plus a model of solvation (30 atoms): 991 s on 32 vCPUs (AMD EPYC).", "convergence of saddles, with the descents to their ends, by B3LYP-D4 in C-PCM water, in PySCF, 10 runs (30 atoms): 332 to 1,420 s each on 16 vCPUs (AMD EPYC, Intel Xeon).", "relaxation of the lowest candidates by B3LYP-D4 in C-PCM water, in PySCF, 7 runs (30 atoms): 75 to 713 s each on 16 vCPUs (AMD EPYC).", "vibrations by B3LYP-D4 in C-PCM water, in PySCF, 10 runs (30 atoms): 560 to 1,158 s each on 32 vCPUs (AMD EPYC, Intel Xeon).", "def2-TZVPD single points in PySCF, in four functionals in SMD water, and in ωB97M-V also in C-PCM and a vacuum, 13 runs (30 atoms): 472 to 711 s each on 8 vCPUs (AMD EPYC, Intel Xeon).", "search by a learned potential (OrbMol-v2) plus a model of solvation, 4 runs (11 to 15 atoms): 97 to 392 s each on 16 vCPUs (AMD EPYC, Intel Xeon).", "relaxation of the lowest candidates by B3LYP-D4 in C-PCM water, in PySCF, 9 runs (2 to 15 atoms): 12 to 315 s each on 4 vCPUs (AMD EPYC, Intel Xeon).", "vibrations by B3LYP-D4 in C-PCM water, in PySCF (15 atoms): 145 s on 16 vCPUs (AMD EPYC).", "vibrations by B3LYP-D4 in C-PCM water, in PySCF, 4 runs (2 to 15 atoms): 7 to 311 s each on 4 vCPUs (AMD EPYC).", "search by a learned potential (OrbMol-v2) plus a model of solvation, 2 runs (2 to 6 atoms): 11 to 18 s each on 4 vCPUs (AMD EPYC).", "def2-TZVPD single points in PySCF, in four functionals in SMD water, and in ωB97M-V also in C-PCM and a vacuum, 5 runs (2 to 15 atoms): 11 to 253 s each on 4 vCPUs (AMD EPYC)."]}